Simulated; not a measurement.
{"defect": "S in place of Si", "passivant": "H", "place": "3.3 Å into the Si₀.₇₅Ge₀.₂₅ from interface 1, the (001) interface of Si₀.₇₅Ge₀.₂₅ under Si", "stack": "Si₀.₇₅Ge₀.₂₅ on Si(001)", "series": ["H beside an impurity on one Si site of Si₀.₇₅Ge₀.₂₅ (at Si97) in a stack of Si₀.₇₅Ge₀.₂₅ on Si(001), by the impurity"], "model": "The clean cell has 240 atoms and is 12.2 × 12.2 Å in the plane. It repeats 17 Å of Si₀.₇₅Ge₀.₂₅ and 16 Å of Si, with no vacuum. The cell is a coherent (001) superlattice of 17 Å of Si₀.₇₅Ge₀.₂₅ and 16 Å of Si, with Si's r²SCAN lattice constant in the plane (a = 5.444 Å). The Si₀.₇₅Ge₀.₂₅ is compressed by 0.9%. The alloy is quasi-random, with nearly its mean composition in each plane, and its band edges are those of a small cell that was chosen to match larger random ones'. It was built from the ideal lattices, and r²SCAN relaxed its atoms and, with the alloy ordered, its period.", "method": "Plane-wave PAW DFT in our DFT code, with waves that fade out about a cutoff of 510 eV and end at 561, the one k-point (¼, ¼, ¼) and 0.01 eV of Gaussian smearing. The meta-GGA r²SCAN and the screened hybrid HSE06 each relaxed all the atoms, at a fixed lattice. The learned potential PET-MAD, which knows no charge, relaxed 46 starts of the bare defect and 78 with the passivant, and proposed their forms. Rough neutral single points, and then the relaxed states' orbitals, suggested which charges could be stable with the Fermi level between about -0.3 and 1.1 eV on HSE06's scale below. No charge past ±4 was tried, nor past ±2 in a cell that differs from the clean one only by an O atom or an added H. r²SCAN relaxed the likeliest forms, and any that were built by rule, with the charge +2, +1 or 0 when bare and +1, 0 or −1 with the passivant. In each charge that the bare defect or the passivated one held, it also relaxed any new form among the lowest two that another learned potential found from those forms and 32 or more distortions. For the bare and the passivated defect that search had two rounds, whose starts and forms are counted together, repeats included. The second had more and other distortions, and handed up to twice as many forms to r²SCAN. HSE06 relaxed the lowest of them, and further starts. Each charge's lowest state was then solved again with a free spin and a search for lower electronic states. A charge counts only if it stays at the defect, and its periodic images are removed by this study's own solution of Komsa and Pasquarello's model for layered dielectrics. The single points are only of the charges that HSE06 holds. So small a cell can't show a shallow level. A layer's band edges are calculated apart, in the same functional on a k-mesh, and lined up by the potential at its inner atoms. They are the bulk material's, and lack a thin layer's confinement, though a monolayer's are those of the lone sheet. A crystal's have r²SCAN's shift from spin–orbit coupling, which nothing else has, and a glass's lie in the tails of its bands. No energy has vibrations or temperature.", "known_errors": "Against 10 measured activation energies of H₂'s reaction with dangling bonds and of the H's loss, with zero-point terms, HSE06 was 0.35 eV off on average (16% of their size). That missed our marks, but beat predicting no change between like cases. The others' mean misses were: HISS 0.36 eV (17%), r²SCAN 0.39 eV (18%). At the Si and Ge of a channel, its barriers counted from H₂ in the gas were on average 0.33 eV too low (21%), and its energies to free an H atom 0.48 eV too high (18%). Some of the measured barriers count from H₂ dissolved in the oxide, which could move that first error by 0.1 eV (6%) either way. Those are all in Si, SiGe, SiC or SiO₂, and no other material's, passivant's or step's energy was checked. r²SCAN's anharmonic X–H stretches were on average 2.6% from 12 measured ones, some of them on free surfaces. That failed our check, as it did no better between like cases than predicting no change. Against 10 measured levels of dangling bonds at Si and SiC under SiO₂, HSE06 was 0.58 eV off on average (28% of the gap). That failed our check, as it did no better between like cases than predicting no change. On Si its +1/0 levels were on average 0.31 eV too low (28%), and its 0/−1 levels 0.13 eV too high (12%). On SiC those of a C adatom over a second-layer C, which may not be the measured centre, were 2.01 eV too high (62%). Against 46 measured levels of main-group defects in bulk crystals, placed in the middle of such stacks' channels, HSE06 gave a value for 43, and was 0.13 eV off on average (7% of the gap). That missed our marks, but beat predicting no change between like cases. Against 24 measured levels of transition metals placed likewise, HSE06 was 0.18 eV off on average (13% of the gap). That passed our check. Against 7 measured valence offsets of heterojunctions, HSE06 was 0.12 eV off on average (23% of their size). That missed our marks, but beat predicting no change between like cases. HSE06's isotropic hyperfine couplings were a median of 22% from 9 measured ones. That missed our marks, but beat predicting no change between like cases. This stack's HSE06 barrier for holes from Si₀.₇₅Ge₀.₂₅ into Si, as a mean over its interfaces, is 0.04 eV (21%) over the median of 4 laboratories' measurements. A 4×4 k-mesh moved r²SCAN's formation energies of seven defects by up to 0.03 eV (about 1%) in a stack on Si that is 12 Å wide, and a Si vacancy's by 0.18 eV (about 5%) in one of 11 Å. The search for forms had one round unless the method says two, and it can miss a lower one, above all in a glass. After one round, a harder search put some charge over 0.1 eV lower in r²SCAN in 18 of 70 random defects, by 0.55 eV on average (19% of those formation energies) and up to 1.3. After two, a third round did so in 8 of 50 others, by 0.47 eV on average (23% of those formation energies) and up to 1.0. A state with fewer than two unpaired electrons had our DFT code's light search for lower electronic states, and its standard one lowered none of 180 such states. In 139 defects, VASP's r²SCAN levels on the same structures differed by 0.02 eV on average (0.8% of the first layer's HSE06 gap). In 73 cases drawn at random, a wider search from another seed found a passivated form over 0.1 eV lower in r²SCAN for 21, by up to 3.44 eV (74% of its binding energy). In 69 cases, VASP's r²SCAN binding energy on the same structures differed by 0.03 eV on average (0.5%).", "notes": ["The lone interstitial: In HSE06's charge +1 it brings the new bonds Si56–H241 and Si66–H241. In HSE06's charge −1 it brings the new bond Si62–H241.", "With the passivant: In HSE06's charge 0 the unpaired carrier is diffuse, with 36% of its spin near the defect and at most 8% on any atom, and the level +1/0 lies near or past a band edge. So that may be a shallow state which this small cell confines, and whose depth it can't give."], "conventions": "Edges, levels and orbitals count from each functional's own valence edge of Si₀.₇₅Ge₀.₂₅, where that layer comes nearest to the bare defect, though a lone interstitial inside that layer counts from the edge at its own place. A built-in field makes that edge vary with depth, which moves any energy that changes the charge. A binding energy is what it takes to remove the passivant, and a reaction energy is negative where passivation gives energy off. An energy at an edge or at mid-gap has the Fermi level there in Si₀.₇₅Ge₀.₂₅, and each defect in its lowest held charge. Atoms keep their numbers in the clean stack, added ones follow those, and z runs across the layers. Each near atom is at its periodic image nearest the defect, so a bond may cross the cell's edge. An IAO charge is an atom's charge in our DFT code's intrinsic atomic orbitals.", "band_edges_eV": {"HSE06": {"Si₀.₇₅Ge₀.₂₅": {"valence": 0.0, "conduction": 0.91}, "Si": {"valence": -0.26, "conduction": 0.87}}, "HISS": {"Si₀.₇₅Ge₀.₂₅": {"valence": 0.0, "conduction": 1.17}, "Si": {"valence": -0.28, "conduction": 1.13}}, "TASK": {"Si₀.₇₅Ge₀.₂₅": {"valence": 0.0, "conduction": 0.83}, "Si": {"valence": -0.25, "conduction": 0.76}}, "r²SCAN": {"Si₀.₇₅Ge₀.₂₅": {"valence": 0.0, "conduction": 0.57}, "Si": {"valence": -0.24, "conduction": 0.52}}, "G₀W₀ from HSE06, in the bulk crystal, on HSE06's scale, with no like correction to the defect's levels": {"known_error": "G₀W₀'s edges aren't shown to be better than the hybrids'. It has no vertex terms or vibrations, its gap of Si is 1.41 eV, or 26% over the 1.12 measured at room temperature, and a start from r²SCAN made seven crystals' gaps 6 to 15% narrower.", "Si₀.₇₅Ge₀.₂₅": {"valence": -0.55, "conduction": 0.62}, "Si": {"valence": -0.81, "conduction": 0.6}}}, "binding_energy_eV": {"against a free H atom": {"with both in charge +1": {"HSE06": 2.56, "HISS": 2.65, "r²SCAN": 2.54}, "with both in charge 0": {"HSE06": 2.42, "r²SCAN": 2.43}, "at the valence edge": {"HSE06": 2.34, "HISS": 2.3, "r²SCAN": 2.54}, "at mid-gap": {"HSE06": 2.56, "HISS": 2.65, "r²SCAN": 2.54}, "at the conduction edge": {"HSE06": 2.42, "HISS": 2.5, "r²SCAN": 2.43}}, "against interstitial H, as found at one place 8.3 Å into the Si₀.₇₅Ge₀.₂₅": {"at the valence edge, where HSE06 gives that the charge +1": {"HSE06": 1.17, "r²SCAN": 1.49}, "at mid-gap, where HSE06 gives that the charge +1": {"HSE06": 1.85, "r²SCAN": 1.7}, "at the conduction edge, where HSE06 gives that the charge −1": {"HSE06": 1.27, "r²SCAN": 1.31}}}, "reaction_energy_at_mid-gap_eV": {"exchanging atoms with H₂ molecules": {"HSE06": -0.3, "HISS": -0.38, "r²SCAN": -0.2}}, "effect on the gap of Si₀.₇₅Ge₀.₂₅": {"bare, it has a deep level in the gap; with the passivant, it has a level in the gap that may be shallow, as in HSE06 its carrier is diffuse": ["HSE06", "TASK", "r²SCAN"], "bare, it has a deep level in the gap; with the passivant, it has the charge +1 across the gap, as a fixed charge or an ionised donor": ["HISS"]}, "lowest_held_charges_as_the_Fermi_level_rises_through_that_gap": {"bare": {"HSE06": ["+2", "+1", "0"], "HISS": ["+2", "+1", "0"], "TASK": ["+2", "+1", "0"], "r²SCAN": ["+1", "0"]}, "passivated": {"HSE06": ["+1", "0"], "HISS": ["+1"], "TASK": ["+1", "0"], "r²SCAN": ["+1", "0"]}}, "charge_transition_levels_eV": {"bare": {"+2/+1": {"HSE06": 0.22, "HISS": 0.35, "TASK": 0.03, "r²SCAN": -0.02}, "+1/0": {"HSE06": 0.71, "HISS": 1.03, "TASK": 0.62, "r²SCAN": 0.42}}, "passivated": {"+1/0": {"HSE06": 0.85, "TASK": 0.75, "r²SCAN": 0.53}}}, "agreement_of_the_functionals": {"spread_of_the_binding_energy_at_mid-gap": "0.11 eV, or 4% of HSE06's binding energy", "all_give_the_reaction_with_the_elements_one_sign": true}, "bare_at_mid-gap_in_HSE06": [{"charge": "+1", "net_spin_moment_mu_B": 1, "atoms": [{"atom": "S241", "bonds_angstrom": {"Si107": 2.314, "Si102": 2.317, "Si82": 2.322}, "bond_angles_degrees": [111.7, 112.0, 113.4], "iao_charge": -0.15}, {"atom": "Si87", "bonds_angstrom": {"Si74": 2.304, "Si77": 2.31, "Si94": 2.317}, "bond_angles_degrees": [114.1, 114.5, 115.8], "iao_charge": -0.05, "iao_charge_in_the_clean_stack": 0.0}], "new_bonds_angstrom": {"Si82–S241": 2.32, "Si102–S241": 2.32, "Si107–S241": 2.31}, "largest_move_of_a_host_atom_angstrom": {"within 5 Å": 0.32, "beyond": 0.07}, "hirshfeld_spins": {"Si87": 0.4, "S241": 0.08}, "hyperfine_couplings_MHz": [{"atom": "Si87", "isotope": "Si-29", "isotropic": -198.5, "principal_values": [-313.8, -141.0, -140.8]}, {"atom": "S241", "isotope": "S-33", "isotropic": 145.5, "principal_values": [142.3, 142.6, 151.6]}, {"atom": "Si64", "isotope": "Si-29", "isotropic": -32.3, "principal_values": [-38.3, -30.1, -28.6]}, {"atom": "Si74", "isotope": "Si-29", "isotropic": 15.6, "principal_values": [14.8, 15.5, 16.6]}], "localised_orbitals": [{"eV": -0.05, "spin": "up", "filling": 1.0, "share_on_the_near_atoms": 0.63, "largest_shares": {"Si87": 0.34, "S241": 0.08}}], "included_correction_for_periodic_images_eV": 0.06}], "passivated_in_HSE06": [{"charge": "+1", "net_spin_moment_mu_B": 0, "atoms": [{"atom": "S241", "bonds_angstrom": {"Si107": 2.27, "Si102": 2.271, "Si82": 2.29}, "bond_angles_degrees": [119.1, 119.3, 121.6], "iao_charge": -0.21}, {"atom": "H242", "bonds_angstrom": {"Si87": 1.468}, "iao_charge": -0.1}], "new_bonds_angstrom": {"Si82–S241": 2.29, "Si87–H242": 1.47, "Si102–S241": 2.27, "Si107–S241": 2.27}, "largest_move_of_a_host_atom_angstrom": {"within 5 Å": 0.35, "beyond": 0.1}, "included_correction_for_periodic_images_eV": 0.06, "near_atoms_angstrom": {"S241": [-0.26, 0.78, 0.71], "H242": [0.26, -0.75, -0.75], "Si82": [-0.67, 2.02, -1.17], "Si87": [0.65, -1.95, -1.5], "Si102": [-1.95, -0.41, 1.65], "Si107": [1.81, 0.85, 1.64], "Ge72": [-2.45, 1.23, -2.57], "Si94": [1.23, -3.56, 0.09], "Ge78": [1.22, 2.46, -2.6], "Si95": [3.53, 1.34, 0.1], "Si77": [-1.26, -2.43, -2.73], "Si74": [2.44, -1.21, -2.76], "Si117": [-1.21, -2.27, 2.91], "Ge93": [-1.29, 3.85, 0.2], "Si112": [-2.53, 1.4, 2.99], "Si118": [1.2, 2.66, 2.99], "Si110": [-3.14, 3.16, 1.56], "Si103": [0.6, 4.43, 1.56], "Si122": [-0.65, 1.98, 4.3]}}, {"charge": "0", "net_spin_moment_mu_B": 1, "atoms": [{"atom": "S241", "bonds_angstrom": {"Si102": 2.283, "Si107": 2.3, "Si82": 2.307}, "bond_angles_degrees": [118.8, 120.0, 121.1], "iao_charge": -0.24}, {"atom": "H242", "bonds_angstrom": {"Si87": 1.469}, "iao_charge": -0.09}], "new_bonds_angstrom": {"Si82–S241": 2.31, "Si87–H242": 1.47, "Si102–S241": 2.28, "Si107–S241": 2.3}, "largest_move_of_a_host_atom_angstrom": {"within 5 Å": 0.34, "beyond": 0.09}, "hirshfeld_spins": {"Si107": 0.08, "Si82": 0.07, "Si102": 0.05, "S241": 0.04}, "hyperfine_couplings_MHz": [{"atom": "S241", "isotope": "S-33", "isotropic": 136.5, "principal_values": [133.9, 135.8, 139.9]}, {"atom": "Si82", "isotope": "Si-29", "isotropic": -50.9, "principal_values": [-68.7, -42.2, -41.7]}, {"atom": "Si107", "isotope": "Si-29", "isotropic": -28.0, "principal_values": [-47.8, -18.3, -17.9]}, {"atom": "Si102", "isotope": "Si-29", "isotropic": -14.4, "principal_values": [-27.1, -8.3, -7.9]}], "included_correction_for_periodic_images_eV": 0.0}], "hydrogen's_vibrations_in_r²SCAN": {"charge": "+1", "stretches_with_only_that_bond's_atoms_moving_per_cm": [{"bond": "Si87–H242", "length_angstrom": 1.467, "with_H": {"harmonic": 2287, "anharmonic_fundamental": 2205}, "with_D": {"harmonic": 1645, "anharmonic_fundamental": 1603}}], "harmonic_modes_of_its_H_with_all_other_atoms_held_per_cm": [531, 539, 2255], "their_zero_point_energy_eV": {"H": 0.206, "D": 0.146}}, "higher_forms_with_the_passivant": {"charge +1": {"HSE06": [{"eV_higher": 0.08, "net_spin_moment_mu_B": 0, "new_bonds_angstrom": {"Si82–S241": 2.27, "Si87–S241": 2.27, "Si102–S241": 2.3, "Si107–H242": 1.47}}], "r²SCAN": [{"eV_higher": 0.07, "net_spin_moment_mu_B": 0, "new_bonds_angstrom": {"Si82–S241": 2.28, "Si87–S241": 2.27, "Si102–S241": 2.31, "Si107–H242": 1.47}}, {"eV_higher": 0.16, "net_spin_moment_mu_B": 0, "new_bonds_angstrom": {"Si82–H242": 1.46, "Si87–S241": 2.31, "Si102–S241": 2.28, "Si107–S241": 2.29}}]}, "charge 0": {"r²SCAN": [{"eV_higher": 0.06, "net_spin_moment_mu_B": 1, "new_bonds_angstrom": {"Si82–H242": 1.47, "Si87–S241": 2.45, "Si102–S241": 2.27, "Si107–S241": 2.27}}, {"eV_higher": 1.07, "net_spin_moment_mu_B": 1, "new_bonds_angstrom": {"Si82–S241": 2.35, "Si95–H242": 1.59, "Si102–S241": 2.28, "Si107–S241": 2.33}}, {"eV_higher": 1.27, "net_spin_moment_mu_B": 1, "new_bonds_angstrom": {"Si82–S241": 2.35, "Si87–S241": 2.44, "Si107–S241": 2.44, "S241–H242": 1.45}}]}}, "charges_tried_and_not_held_with_the_passivant": {"HSE06": {"−1": "an electron lay in the stack's own empty states, wholly or in part"}, "HISS": {"0": "an electron lay in the stack's own empty states, wholly or in part"}}, "run_times": ["r²SCAN relaxation in our DFT code, 30 runs (240 to 241 atoms): 38 to 621 s each on 16 vCPUs (AMD EPYC, Intel Xeon).", "search of the defect's forms with the learned potential PET-MAD, 6 runs (240 to 241 atoms): 122 to 350 s each on 16 vCPUs (AMD EPYC, Intel Xeon).", "r²SCAN single point with a search for lower states in our DFT code, 4 runs (240 to 241 atoms): 121 to 580 s each on 16 vCPUs (AMD EPYC, Intel Xeon).", "r²SCAN rough single points on the proposed forms in our DFT code, 18 runs (240 to 241 atoms): 20 to 219 s each on 16 vCPUs (AMD EPYC, AMD EPYC 9755, Intel Xeon, Intel Xeon 6975P-C, Intel Xeon Platinum 8488C).", "r²SCAN relaxation in our DFT code, 40 runs (240 to 241 atoms): 9 to 26 s each on one H100.", "relaxations with a learned potential, and not DFT, 17 runs (240 to 241 atoms): 4 to 13 s each on one shared H100.", "r²SCAN single point with a search for lower states in our DFT code, 6 runs (240 to 241 atoms): 12 to 30 s each on one H100.", "HSE06 relaxation in our DFT code, 7 runs (240 to 241 atoms): 14 to 30 s each on one H200.", "HSE06 single point with a search for lower states in our DFT code, 4 runs (240 to 241 atoms): 34 to 51 s each on one H200.", "HSE06 relaxation in our DFT code, 9 runs (240 to 241 atoms): 15 to 37 s each on one H100.", "HSE06 single point with a search for lower states in our DFT code, 5 runs (240 to 241 atoms): 38 to 54 s each on one H100.", "HISS single point with a search for lower states in our DFT code, 5 runs (240 to 241 atoms): 52 to 203 s each on one H100.", "HISS single point with a search for lower states in our DFT code (240 atoms): 59 s on one H200.", "TASK single point with a search for lower states in our DFT code, 5 runs (240 to 241 atoms): 12 to 19 s each on one H100.", "TASK single point with a search for lower states in our DFT code (240 atoms): 140 s on 16 vCPUs (AMD EPYC).", "r²SCAN displacements of hydrogen in our DFT code (241 atoms): 801 s on 16 vCPUs (AMD EPYC 9755)."]}